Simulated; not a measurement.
{"property": "core-level binding energies and their shifts (XPS)", "surface": "hydroxylated α-Al₂O₃(0001), with 15.3 bridging OH per nm²", "species": "SiMe2(NMe2)2 (bis(dimethylamino)dimethylsilane), adsorbed whole. No atom of it is within bonding distance of the surface. It accepts 2 hydrogen bonds.", "structure_from": "r²SCAN+rVV10 in our DFT code relaxed it, after a search with a learned potential. It's the lowest structure found in which the adsorbate stays whole, and its reactions, which may lead lower, weren't searched for. In that functional it lies at -0.83 eV from the clean slab and the free adsorbate.", "series": ["Core levels after adsorption of SiMe2(NMe2)2 on hydroxylated crystalline oxides, changing the oxide", "Core levels after adsorption of SiMe2(NMe2)2 on the metals, nitrides and oxides that meet in selective deposition, changing the surface", "Core levels after adsorption of SiMe2(NMe2)2 on α-Al₂O₃(0001), changing how the surface is ended"], "slab": "The slab was cut from the bulk crystal, with 4 Al–O₃–Al layers, of which the lowest is held. Each outer Al was replaced by three H. Its back is bare and relaxed. Here its cell has 49 Al, 84 O, 39 H, Si, 6 C and 2 N in all, on 1.37 nm², which makes 0.73 of the added species per nm².", "definition": "A binding energy is the energy that takes one electron out of that atom's core shell, with the other electrons relaxed and the nuclei held, as in the main line of an X-ray photoelectron spectrum (XPS). It counts from the clean face's vacuum level, with the substrate's own lines held where they are on the clean face, as spectra are aligned in practice. A measured spectrum counts from the sample's Fermi level, and so lies several eV lower, so it's the distances between the lines here, the substrate's included, that compare with one. A shift is this line less the other, so that a positive one is a higher binding energy. Its initial-state part is the change in the depth of the shell's Kohn–Sham level without a hole, and its final-state part is the rest, which is negative where the hole is better screened. Satellites, multiplets and vibrations are left out.", "method": "Plane-wave PAW DFT in VASP 6.6.1, in r²SCAN, HSE06 and PBEsol, all on that one structure, with a cutoff of 450 eV, real-space projectors, Gaussian smearing of 0.05 eV, the Γ point, and the Coulomb kernel cut off across the vacuum. The PAW files are Al_GW, O, H, Si_GW, C and N_GW. Each energy is the difference of two self-consistent total energies, with and without the hole (ΔSCF). The hole is spherical and has no spin, and the rest of the core is frozen. The runs have no spin. The electron leaves the slab. Our own classical correction turns the thin slab, with a hole in every cell, into a thick solid with one hole. It treats the hole as a charge in a layered dielectric (after Komsa and Pasquarello, Phys. Rev. Lett. 110, 095505, 2013), whose permittivity is the slab's own answer to a field in r²SCAN. With a hole the bands' fillings are held, with few or no empty bands, so VASP's warnings of too few bands and of their order are expected. The energy is minimised until a step gains under 3 meV, or for at most 16 steps (twice, if those still gain over 30), in PBEsol from the ground state's orbitals, and then in each other functional from the last one's. That aims at the state which grows out of the ground state, though where the hole pulls an empty level down, electrons can drift into it. Charges are Bader's, from critic2, and count the hole's own. They're only a rough guide to a shift, since a hole makes its atom's basin swell, and the border between two atoms of one element moves easily. So a species' gain of Bader electrons overstates what the hole draws from the slab, most of all where its atom is bonded to the surface. A bond here is a distance within about 0.4 Å of the sum of two covalent radii.", "scale": "The calculation gives only differences, so each functional is made to match one measured line of each element, which no shift depends on: Si 2p3/2 at 107.1 eV in SiH4 gas (our estimate from the 107.3 eV that Ozaki et al., 2016 give for Si 2p, which we take for the doublet's centre); N 1s at 405.52 eV in NH3 gas (as given by Jana and Herbert, 2023); C 1s at 290.84 eV in CH4 gas (as given by Wang and Chong, 2025); Al 2p3/2 at 72.7 eV from the Fermi level in aluminium (as given by Preobrajenski et al., 2021), with HSE06 made to match r²SCAN on AlCl3 gas instead; O 1s at 539.9 eV in H2O gas (as given by Ozaki et al., 2016). ", "known_errors": "Our lab check was on OH, water and small molecules on oxides, half of them on TiO₂. r²SCAN missed 14 measured shifts between two lines of one element in one sample by 0.30 eV on average, or 11% of their mean size (HSE06 by 0.31 eV and PBEsol by 0.29 eV), and by 1.1 at most, and had the right sign in 14 of the 14 of 0.2 eV or more. It missed 4 distances between lines of unlike elements by 0.34 eV on average, or 0.16% (HSE06 by 0.26 eV and PBEsol by 0.53 eV), and by 0.5 at most. That met our own marks. It had no case like this one, with such a species on this sort of substrate, so these values' errors may be larger. The scale of Al is set in a metallic crystal, and carries over to other materials less well. On such scales r²SCAN's binding energies of gases were off from measurements by -0.1 to +0.1 eV for Sn, -1.2 to -0.3 eV for Ti, -1.1 to -0.3 eV for Cr, +0.3 to +0.4 eV for Fe and +0.2 to +0.9 eV for Co (at most 0.3%), and no other element was tested. A distance between such a line and another element's has that error too, and shifts between like compounds should be surer. On the molecules by which we chose the PAW files, r²SCAN's shifts differed on average from those of all-electron PySCF, whose whole core relaxes, by 0.18 eV for Si (7%; 6 molecules; 0.11 eV in the final-state part alone), 0.04 eV for N (1%; 8 molecules; 0.02 eV in the final-state part alone), 0.05 eV for C (1%; 10 molecules; 0.03 eV in the final-state part alone), 0.15 eV for Al (6%; 6 molecules; 0.09 eV in the final-state part alone) and 0.03 eV for O (2%; 8 molecules; 0.05 eV in the final-state part alone). In tests on a few insulators and semiconductors, a line moved by 0.03 eV on average and 0.16 at most with the holes twice as far apart, at the same coverage (21 holes, in PBEsol); by 0.03 eV on average and 0.10 at most with a thicker slab (9 holes, in PBEsol); by 0.01 eV on average and 0.08 at most with a finer k-mesh (15 holes, in PBEsol); by 0.03 eV on average and 0.13 at most with a cutoff of 600 eV and exact projectors (9 holes, in r²SCAN). Between our thin slabs of one compound, the distance of the substrate's own lines from each other varies by up to about 0.4 eV (0.7 in SrTiO₃). No shift of a surface species from a free molecule was checked against measurements, and such a one also has the error of the face's vacuum level. The lines are for this coverage, and include the field of the species in the other cells. In three PBEsol tests outside metals, a quarter of the coverage moved a line by 0.14 to 0.37 eV, or 14 to 27% of the species' change to the vacuum level. A line also depends on its structure: bonds 0.02 Å shorter moved one molecule's Hf 4f by 0.22 eV.", "substrate": {"about": "Its own lines are of a hole on one atom near the clean slab's middle, which is only 4 Å under its outermost atoms, moved by their initial-state shifts to the mean of that element's atoms there.", "binding_energy_eV": {"Al 2p3/2": {"r²SCAN": 77.52, "HSE06": 77.42, "PBEsol": 77.28}, "O 1s": {"r²SCAN": 534.24, "HSE06": 534.16, "PBEsol": 534.34}}, "standard_deviation_of_those_atoms'_levels_in_r²SCAN_eV": {"Al": 0.13, "O": 0.04}, "electronic_permittivity_in_the_slab's_middle_in_r²SCAN": 3.1, "change_of_the_vacuum_level_from_the_clean_face's_in_r²SCAN_eV": -0.21}, "lines": [{"line": "Si 2p3/2", "atom": "Si1", "which_is": "Si in SiMe2(NMe2)2 (which has no bond to the surface), bonded to 2 N and 2 C", "atoms_like_it_with_itself": 1, "bond_lengths_ang": {"N": [1.74, 1.75], "C": [1.86, 1.88]}, "height_over_the_clean_face's_outermost_heavy_atom_ang": 3.6, "binding_energy_eV": {"r²SCAN": 105.56, "HSE06": 105.58, "PBEsol": 105.51}, "shifts": [{"from": "free SiMe2(NMe2)2's Si bonded to 2 N and 2 C", "eV": {"r²SCAN": -0.38, "HSE06": -0.39, "PBEsol": -0.4}, "initial-state_part_in_r²SCAN_eV": 0.37, "final-state_part_in_r²SCAN_eV": -0.75}], "in_r²SCAN": {"bader_charge_without_and_with_the_hole_e": [2.94, 2.4], "species'_gain_of_bader_electrons_with_the_hole": 0.07, "correction_for_the_hole's_images_already_included_eV": 2.71}}, {"line": "N 1s", "atom": "N2", "which_is": "N in SiMe2(NMe2)2 (which has no bond to the surface), bonded to 2 C and Si", "atoms_like_it_with_itself": 2, "bond_lengths_ang": {"C": [1.46, 1.46], "Si": [1.75]}, "hydrogen_bonds": ["accepted from O, 2.02 Å from the H"], "height_over_the_clean_face's_outermost_heavy_atom_ang": 2.8, "binding_energy_eV": {"r²SCAN": 403.21, "HSE06": 403.24, "PBEsol": 403.34}, "shifts": [{"from": "free SiMe2(NMe2)2's N bonded to 2 C and Si", "eV": {"r²SCAN": -0.44, "HSE06": -0.44, "PBEsol": -0.47}, "initial-state_part_in_r²SCAN_eV": 0.42, "final-state_part_in_r²SCAN_eV": -0.86}], "in_r²SCAN": {"bader_charge_without_and_with_the_hole_e": [-1.51, -1.32], "species'_gain_of_bader_electrons_with_the_hole": 0.08, "correction_for_the_hole's_images_already_included_eV": 2.64}}, {"line": "C 1s", "atom": "C3", "which_is": "C in SiMe2(NMe2)2 (which has no bond to the surface), bonded to 3 H and N", "atoms_like_it_with_itself": 4, "bond_lengths_ang": {"H": [1.09, 1.09, 1.1], "N": [1.46]}, "height_over_the_clean_face's_outermost_heavy_atom_ang": 2.8, "binding_energy_eV": {"r²SCAN": 290.25, "HSE06": 290.27, "PBEsol": 290.2}, "shifts": [{"from": "free SiMe2(NMe2)2's C bonded to 3 H and N", "eV": {"r²SCAN": -0.78, "HSE06": -0.78, "PBEsol": -0.82}, "initial-state_part_in_r²SCAN_eV": 0.13, "final-state_part_in_r²SCAN_eV": -0.91}], "in_r²SCAN": {"bader_charge_without_and_with_the_hole_e": [0.32, -0.77], "species'_gain_of_bader_electrons_with_the_hole": 0.07, "range_of_the_like_atoms'_initial-state_shifts_from_this_one_eV": [-0.03, 0.22], "correction_for_the_hole's_images_already_included_eV": 2.62}}, {"line": "C 1s", "atom": "C4", "which_is": "C in SiMe2(NMe2)2 (which has no bond to the surface), bonded to 3 H and Si", "atoms_like_it_with_itself": 2, "bond_lengths_ang": {"H": [1.09, 1.09, 1.09], "Si": [1.86]}, "height_over_the_clean_face's_outermost_heavy_atom_ang": 3.3, "binding_energy_eV": {"r²SCAN": 288.93, "HSE06": 288.96, "PBEsol": 288.96}, "shifts": [{"from": "free SiMe2(NMe2)2's C bonded to 3 H and Si", "eV": {"r²SCAN": -0.65, "HSE06": -0.64, "PBEsol": -0.68}, "initial-state_part_in_r²SCAN_eV": 0.13, "final-state_part_in_r²SCAN_eV": -0.78}], "in_r²SCAN": {"bader_charge_without_and_with_the_hole_e": [-0.78, -1.44], "species'_gain_of_bader_electrons_with_the_hole": 0.07, "range_of_the_like_atoms'_initial-state_shifts_from_this_one_eV": [0.0, 0.11], "correction_for_the_hole's_images_already_included_eV": 2.68}}], "agreement_of_the_functionals": {"shifts_whose_sign_they_agree_on": 4, "shifts_whose_sign_they_disagree_on": 0, "their_mean_span": "0.03 eV, or 5% of the shifts' mean size"}, "structure": {"about": "In Å, with z along the outward normal. The atoms with lines are numbered, and the rest of the species and the slab's nearest atoms follow.", "cell_ang": [[12.576, 0.0, 0.0], [-6.288, 10.891, 0.0], [0.0, 0.0, 23.0]], "atoms": ["Si1 0.00 0.00 0.00", "N2 0.15 1.55 -0.79", "C3 -1.00 2.45 -0.80", "C4 1.53 -1.00 -0.35", "H 2.42 -0.51 0.04", "H 1.47 -1.98 0.12", "H 1.64 -1.11 -1.43", "C -0.21 0.25 1.85", "H -0.33 -0.70 2.36", "H -1.09 0.86 2.08", "H 0.66 0.75 2.28", "C -1.30 -2.29 -0.79", "N -1.39 -0.83 -0.65", "C -2.72 -0.46 -0.18", "H -2.14 -2.66 -1.37", "H -0.40 -2.57 -1.33", "H -1.31 -2.80 0.19", "H -3.46 -0.61 -0.97", "H -2.76 0.59 0.10", "H -3.02 -1.05 0.70", "C 1.37 2.30 -0.50", "H 1.39 2.71 0.53", "H 1.45 3.15 -1.18", "H 2.25 1.67 -0.62", "H -1.86 1.96 -1.25", "H -0.75 3.31 -1.42", "H -1.27 2.81 0.21", "H -0.14 1.22 -2.76", "H -2.17 3.97 -2.80", "H 2.39 2.25 -2.80", "H -1.29 -0.75 -2.75", "H -3.64 -1.99 -2.84", "H 0.93 -3.60 -2.87", "O 1.18 -0.61 -3.64", "H -1.68 -3.09 -3.62", "H 3.29 -2.35 -2.79", "H 1.91 0.03 -3.62", "H -2.55 1.56 -3.62", "O -2.42 -3.71 -3.64", "O 0.28 4.06 -3.63", "O 0.47 -3.27 -3.64", "O -2.29 3.63 -3.69", "O -0.46 1.41 -3.67", "H -0.93 5.79 -2.84", "O 2.22 2.06 -3.72", "H 3.54 4.22 -2.83", "H 1.03 4.67 -3.62", "O -1.39 -1.03 -3.67", "O -4.05 -1.70 -3.65", "O -3.32 0.96 -3.63", "O 3.12 -2.60 -3.70"]}, "run_times": ["the ground state of a slab in VASP, in PBEsol and then r²SCAN and then HSE06, with its answer to a field (181 atoms): 2,384 s on 16 vCPUs (Intel Xeon).", "a core hole of a slab in VASP, in PBEsol and then r²SCAN and then HSE06, 4 runs (181 atoms): 967 to 1,436 s each on 16 vCPUs (AMD EPYC)."]}